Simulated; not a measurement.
{"formula": "Nb14WRh", "space_group": "Cmmm", "property": "Bader charges", "method": {"name": "r²SCAN, with Bader's analysis of the density", "program": "our DFT code", "known_error": "In our tests on over 100 crystals, our DFT code's and VASP's mean charges of an element differed by 0.01 e in the median, and by about 0.3 e at most, in perchlorates, where our DFT code's match a calculation with all the electrons."}, "notes": ["Sites are numbered by element in the order of the structure's list, and are given only where an element's atoms differ by 0.05 e or more.", "A Bader charge is not an oxidation state: in a salt it's usually smaller, and in an alloy it also counts how the atoms share the space.", "Our own script averages the atoms' charges, and gives any maximum of the density on a bond between two like atoms of a non-metal or metalloid to those atoms.", "Electrons between the atoms, as in an electride, count as an atom's unless the density has a maximum there.", "The values leave out spin–orbit coupling."], "structure": {"cell": {"a": 6.525, "b": 9.355, "c": 9.19}, "sites": [["Nb", "2a", 0, 0, 0], ["Nb", "2b", 0.5, 0, 0], ["Nb", "4e", 0.25, 0.25, 0], ["Nb", "4f", 0.25, 0.25, 0.5], ["Nb", "8n", 0, 0.2501, 0.2527], ["Nb", "8o", 0.2523, 0, 0.2575], ["W", "2c", 0.5, 0, 0.5], ["Rh", "2d", 0, 0, 0.5]], "relaxed_in": "r²SCAN", "starting_structure": "a calculated one from the Alexandria database"}, "values": {"mean_charges_e": {"Nb": 0.17, "W": -0.88, "Rh": -1.43}, "charges_of_unlike_sites_e": {"Nb1": 0.01, "Nb2": 0.0, "Nb3": 0.02, "Nb4": 0.46, "Nb5": 0.07, "Nb6": 0.26}, "mean_basin_volumes_Å3": {"Nb": 17.1, "W": 20.5, "Rh": 20.4}}, "ground_state": {"method": "r²SCAN", "program": "our DFT code", "energy_above_hull_meV_per_atom": 13, "magnetic_order": "none"}, "run_times": {"this_property": ["Our DFT code, r²SCAN single point with Bader charges (16 atoms, 800 k-points): 41 s on 16 vCPUs (AMD EPYC)."]}}